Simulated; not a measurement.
{"series": "Quadrupole couplings: pairs of H in oxygen vacancies in amorphous In–Ga–Zn oxide (In:Ga:Zn = 2:1:1)", "what_changes": "the site", "about": "These values are gathered from the members' own records, and the series may have further members that aren't given here. A pair of members is compared in the methods that have both. The methods disagree on it if two put it in opposite orders, each by more than any stated margin, and it's otherwise too close to tell if one is within that margin. Signs are counted likewise. A percentage is null where the mean size is within the margin. Agreement between methods doesn't show that they're right.", "quantities": [{"quantity": "the size of ²H's C_Q at an H on metal at charge 0, in MHz", "methods_and_checks": ["Plane-wave PAW DFT in VASP 6.6.1, with the potentials In_d, Ga_d_GW, Zn, O and H, at 450 eV, in a periodic amorphous cell of about 72 metal atoms, made self-consistent at the one k-point (¼, ¼, ¼). Each run begins with a rough one in PBEsol, which in a charged cell gives a BRMIX warning, as it starts from neutral atoms. Every run is a single point at a structure that r²SCAN relaxed in our DFT code, in a cell that a learned potential had quenched. A defect's structure is a minimum from a search about one site. It needn't be the lowest there, nor its charge the stable one. The cell has one defect for about 100 O, and a uniform background cancels any charge. Its O are matched to the perfect film's by the least movement, which also names any vacant site, and a distance from the defect is from the nearest of that site and its H. r²SCAN and LAK are meta-GGAs, and HSE06 is a screened hybrid. A quadrupole coupling, as NMR sees it, is C_Q = eQV_zz/h, where V_zz is the largest principal value in size of the electric field gradient at the nucleus, with the atoms at rest and no spin. η is that tensor's asymmetry, from 0 to 1, and near 1 the sign of C_Q means little. Q is 2.85783 for ²H, −25.58 for ¹⁷O, 772 for ¹¹⁵In, 107 for ⁷¹Ga and 122 for ⁶⁷Zn, in mb (Pyykkö, Mol. Phys. 116, 1328, 2018), the last good to 8%. The cores are frozen, so their polarisation is left out. The atoms described are any H, any hydroxyl's O, the nearest metal to any H on metal and, where electrons are trapped, the nearby metal or pair of metals whose spheres gain most s electrons in r²SCAN. Beside an H, those must also match the metals that hold the electrons in our DFT code. If that leaves no O or no metal, the most changed one is added, which is that within 4 Å whose 1s level the defect moves most, up or down. In, Ga and Zn count as bonded to O within 2.65, 2.35 and 2.5 Å, and to H within 2.45, 2.2 and 2.25, and H to O within 1.3. Against PySCF's r²SCAN with all electrons in 11 small molecules, the gradients at In, Ga and Zn were on average 10 to 12% too small with the usual potentials, and 2 to 4% with semicore ones, which free the next s and p shells. With either they were about 4% too small at O, and 3% too large at H. In four cells of amorphous InGaZnO₄, semicore potentials raised In's by 10%, Ga's by 9% and Zn's by 4%. No value here is corrected for that. In five defects' cells with the usual potentials, a cutoff of 600 eV or four k-points moved an element's in r²SCAN by under 1% on average. No larger cell was tried, and no second code has repeated a film. Against seven measured couplings of Zn, Ga and O in crystalline oxides and hydroxides, r²SCAN's median miss was 20%, which misses our bar of 15%, LAK's 20% and HSE06's 18%. r²SCAN's were 20 to 26% too small at three Ga, 43% at the one Zn, and up to 17% too large at three O. With semicore potentials, which we tried afterwards, its median miss was 18%. We found none at In or H, or in a film."], "members": [{"member": "cell 1, site 106, H 170 (In2)", "note": "Its form leaves a lasting rearrangement of the film.", "r²SCAN": 0.046, "LAK": 0.048, "HSE06": 0.046}, {"member": "cell 1, site 106, H 171 (In2)", "note": "Its form leaves a lasting rearrangement of the film.", "r²SCAN": 0.052, "LAK": 0.054, "HSE06": 0.054}, {"member": "cell 2, site 107, H 170 (In3)", "r²SCAN": 0.026, "LAK": 0.027, "HSE06": 0.027}, {"member": "cell 2, site 107, H 171 (In2Zn)", "r²SCAN": 0.051, "LAK": 0.053, "HSE06": 0.053}, {"member": "cell 3, site 146, H 170 (GaZn)", "r²SCAN": 0.089, "LAK": 0.092, "HSE06": 0.092}, {"member": "cell 3, site 146, H 171 (InZn)", "r²SCAN": 0.047, "LAK": 0.048, "HSE06": 0.049}, {"member": "cell 4, site 132, H 170 (InZn)", "r²SCAN": 0.089, "LAK": 0.091, "HSE06": 0.092}, {"member": "cell 4, site 132, H 171 (InGa)", "r²SCAN": 0.079, "LAK": 0.083, "HSE06": 0.081}, {"member": "cell 5, site 77, H 170 (In2Zn)", "r²SCAN": 0.026, "LAK": 0.027, "HSE06": 0.027}, {"member": "cell 5, site 77, H 171 (In2Zn)", "r²SCAN": 0.05, "LAK": 0.052, "HSE06": 0.051}, {"member": "cell 6, site 131, H 170 (In)", "r²SCAN": 0.058, "LAK": 0.06, "HSE06": 0.059}, {"member": "cell 6, site 131, H 171 (In2)", "r²SCAN": 0.067, "LAK": 0.07, "HSE06": 0.069}, {"member": "cell 7, site 160, H 170 (GaZn)", "note": "Its form leaves a lasting rearrangement of the film.", "r²SCAN": 0.079, "LAK": 0.083, "HSE06": 0.08}, {"member": "cell 7, site 160, H 171 (Ga)", "note": "Its form leaves a lasting rearrangement of the film.", "r²SCAN": 0.071, "LAK": 0.074, "HSE06": 0.072}, {"member": "cell 8, site 147, H 170 (InGaZn)", "r²SCAN": 0.032, "LAK": 0.033, "HSE06": 0.033}, {"member": "cell 8, site 147, H 171 (In2)", "r²SCAN": 0.076, "LAK": 0.078, "HSE06": 0.078}], "agreement": {"margin": 0.002, "all methods": {"on_each_member's_sign": {"agree": 16, "disagree": 0}, "on_each_pair's_order": {"agree": 111, "disagree": 0, "too_close_to_tell": 9}}, "LAK against r²SCAN": {"on_each_member's_sign": {"agree": 16, "disagree": 0}, "on_each_pair's_order": {"agree": 113, "disagree": 0, "too_close_to_tell": 7}, "mean_difference": 0.00219, "mean_absolute_difference_as_percent_of_the_mean_size": 3.7, "mean_absolute_difference_in_changes_between_members_as_percent_of_their_mean_size": 4.5}, "HSE06 against r²SCAN": {"on_each_member's_sign": {"agree": 16, "disagree": 0}, "on_each_pair's_order": {"agree": 111, "disagree": 0, "too_close_to_tell": 9}, "mean_difference": 0.00156, "mean_absolute_difference_as_percent_of_the_mean_size": 2.7, "mean_absolute_difference_in_changes_between_members_as_percent_of_their_mean_size": 3.6}}}, {"quantity": "the size of ²H's C_Q at an H on metal at charge +2, in MHz", "methods_and_checks": ["Plane-wave PAW DFT in VASP 6.6.1, with the potentials In_d, Ga_d_GW, Zn, O and H, at 450 eV, in a periodic amorphous cell of about 72 metal atoms, made self-consistent at the one k-point (¼, ¼, ¼). Each run begins with a rough one in PBEsol, which in a charged cell gives a BRMIX warning, as it starts from neutral atoms. Every run is a single point at a structure that r²SCAN relaxed in our DFT code, in a cell that a learned potential had quenched. A defect's structure is a minimum from a search about one site. It needn't be the lowest there, nor its charge the stable one. The cell has one defect for about 100 O, and a uniform background cancels any charge. Its O are matched to the perfect film's by the least movement, which also names any vacant site, and a distance from the defect is from the nearest of that site and its H. r²SCAN and LAK are meta-GGAs, and HSE06 is a screened hybrid. A quadrupole coupling, as NMR sees it, is C_Q = eQV_zz/h, where V_zz is the largest principal value in size of the electric field gradient at the nucleus, with the atoms at rest and no spin. η is that tensor's asymmetry, from 0 to 1, and near 1 the sign of C_Q means little. Q is 2.85783 for ²H, −25.58 for ¹⁷O, 772 for ¹¹⁵In, 107 for ⁷¹Ga and 122 for ⁶⁷Zn, in mb (Pyykkö, Mol. Phys. 116, 1328, 2018), the last good to 8%. The cores are frozen, so their polarisation is left out. The atoms described are any H, any hydroxyl's O, the nearest metal to any H on metal and, where electrons are trapped, the nearby metal or pair of metals whose spheres gain most s electrons in r²SCAN. Beside an H, those must also match the metals that hold the electrons in our DFT code. If that leaves no O or no metal, the most changed one is added, which is that within 4 Å whose 1s level the defect moves most, up or down. In, Ga and Zn count as bonded to O within 2.65, 2.35 and 2.5 Å, and to H within 2.45, 2.2 and 2.25, and H to O within 1.3. Against PySCF's r²SCAN with all electrons in 11 small molecules, the gradients at In, Ga and Zn were on average 10 to 12% too small with the usual potentials, and 2 to 4% with semicore ones, which free the next s and p shells. With either they were about 4% too small at O, and 3% too large at H. In four cells of amorphous InGaZnO₄, semicore potentials raised In's by 10%, Ga's by 9% and Zn's by 4%. No value here is corrected for that. In five defects' cells with the usual potentials, a cutoff of 600 eV or four k-points moved an element's in r²SCAN by under 1% on average. No larger cell was tried, and no second code has repeated a film. Against seven measured couplings of Zn, Ga and O in crystalline oxides and hydroxides, r²SCAN's median miss was 20%, which misses our bar of 15%, LAK's 20% and HSE06's 18%. r²SCAN's were 20 to 26% too small at three Ga, 43% at the one Zn, and up to 17% too large at three O. With semicore potentials, which we tried afterwards, its median miss was 18%. We found none at In or H, or in a film."], "members": [{"member": "cell 1, site 106, H 170 (In2)", "r²SCAN": 0.04, "LAK": 0.042, "HSE06": 0.041}, {"member": "cell 2, site 107, H 170 (In3Zn)", "r²SCAN": 0.027, "LAK": 0.027, "HSE06": 0.028}, {"member": "cell 3, site 146, H 170 (InGaZn)", "note": "Its form leaves a lasting rearrangement of the film.", "r²SCAN": 0.038, "LAK": 0.04, "HSE06": 0.04}, {"member": "cell 4, site 132, H 170 (InZn)", "r²SCAN": 0.084, "LAK": 0.086, "HSE06": 0.087}, {"member": "cell 5, site 77, H 170 (In2Zn)", "r²SCAN": 0.028, "LAK": 0.03, "HSE06": 0.03}, {"member": "cell 6, site 131, H 170 (In2)", "r²SCAN": 0.061, "LAK": 0.064, "HSE06": 0.063}, {"member": "cell 7, site 160, H 170 (Ga2Zn)", "r²SCAN": 0.083, "LAK": 0.086, "HSE06": 0.086}, {"member": "cell 8, site 147, H 170 (InGaZn)", "r²SCAN": 0.027, "LAK": 0.028, "HSE06": 0.029}], "agreement": {"margin": 0.002, "all methods": {"on_each_member's_sign": {"agree": 8, "disagree": 0}, "on_each_pair's_order": {"agree": 23, "disagree": 0, "too_close_to_tell": 5}}, "LAK against r²SCAN": {"on_each_member's_sign": {"agree": 8, "disagree": 0}, "on_each_pair's_order": {"agree": 23, "disagree": 0, "too_close_to_tell": 5}, "mean_difference": 0.00187, "mean_absolute_difference_as_percent_of_the_mean_size": 3.9, "mean_absolute_difference_in_changes_between_members_as_percent_of_their_mean_size": 4.0}, "HSE06 against r²SCAN": {"on_each_member's_sign": {"agree": 8, "disagree": 0}, "on_each_pair's_order": {"agree": 23, "disagree": 0, "too_close_to_tell": 5}, "mean_difference": 0.002, "mean_absolute_difference_as_percent_of_the_mean_size": 4.1, "mean_absolute_difference_in_changes_between_members_as_percent_of_their_mean_size": 3.1}}}, {"quantity": "the size of ²H's C_Q at a hydroxyl's H at charge +2, in MHz", "methods_and_checks": ["Plane-wave PAW DFT in VASP 6.6.1, with the potentials In_d, Ga_d_GW, Zn, O and H, at 450 eV, in a periodic amorphous cell of about 72 metal atoms, made self-consistent at the one k-point (¼, ¼, ¼). Each run begins with a rough one in PBEsol, which in a charged cell gives a BRMIX warning, as it starts from neutral atoms. Every run is a single point at a structure that r²SCAN relaxed in our DFT code, in a cell that a learned potential had quenched. A defect's structure is a minimum from a search about one site. It needn't be the lowest there, nor its charge the stable one. The cell has one defect for about 100 O, and a uniform background cancels any charge. Its O are matched to the perfect film's by the least movement, which also names any vacant site, and a distance from the defect is from the nearest of that site and its H. r²SCAN and LAK are meta-GGAs, and HSE06 is a screened hybrid. A quadrupole coupling, as NMR sees it, is C_Q = eQV_zz/h, where V_zz is the largest principal value in size of the electric field gradient at the nucleus, with the atoms at rest and no spin. η is that tensor's asymmetry, from 0 to 1, and near 1 the sign of C_Q means little. Q is 2.85783 for ²H, −25.58 for ¹⁷O, 772 for ¹¹⁵In, 107 for ⁷¹Ga and 122 for ⁶⁷Zn, in mb (Pyykkö, Mol. Phys. 116, 1328, 2018), the last good to 8%. The cores are frozen, so their polarisation is left out. The atoms described are any H, any hydroxyl's O, the nearest metal to any H on metal and, where electrons are trapped, the nearby metal or pair of metals whose spheres gain most s electrons in r²SCAN. Beside an H, those must also match the metals that hold the electrons in our DFT code. If that leaves no O or no metal, the most changed one is added, which is that within 4 Å whose 1s level the defect moves most, up or down. In, Ga and Zn count as bonded to O within 2.65, 2.35 and 2.5 Å, and to H within 2.45, 2.2 and 2.25, and H to O within 1.3. Against PySCF's r²SCAN with all electrons in 11 small molecules, the gradients at In, Ga and Zn were on average 10 to 12% too small with the usual potentials, and 2 to 4% with semicore ones, which free the next s and p shells. With either they were about 4% too small at O, and 3% too large at H. In four cells of amorphous InGaZnO₄, semicore potentials raised In's by 10%, Ga's by 9% and Zn's by 4%. No value here is corrected for that. In five defects' cells with the usual potentials, a cutoff of 600 eV or four k-points moved an element's in r²SCAN by under 1% on average. No larger cell was tried, and no second code has repeated a film. Against seven measured couplings of Zn, Ga and O in crystalline oxides and hydroxides, r²SCAN's median miss was 20%, which misses our bar of 15%, LAK's 20% and HSE06's 18%. r²SCAN's were 20 to 26% too small at three Ga, 43% at the one Zn, and up to 17% too large at three O. With semicore potentials, which we tried afterwards, its median miss was 18%. We found none at In or H, or in a film."], "members": [{"member": "cell 1, site 106, H 171 (Ga2Zn)", "r²SCAN": 0.271, "LAK": 0.271, "HSE06": 0.273}, {"member": "cell 2, site 107, H 171 (In2Zn)", "r²SCAN": 0.29, "LAK": 0.291, "HSE06": 0.292}, {"member": "cell 3, site 146, H 171 (In3)", "note": "Its form leaves a lasting rearrangement of the film.", "r²SCAN": 0.223, "LAK": 0.221, "HSE06": 0.224}, {"member": "cell 4, site 132, H 171 (InGa)", "r²SCAN": 0.177, "LAK": 0.174, "HSE06": 0.177}, {"member": "cell 5, site 77, H 171 (InZn)", "r²SCAN": 0.26, "LAK": 0.259, "HSE06": 0.261}, {"member": "cell 6, site 131, H 171 (In3)", "r²SCAN": 0.226, "LAK": 0.225, "HSE06": 0.227}, {"member": "cell 7, site 160, H 171 (Ga2)", "r²SCAN": 0.187, "LAK": 0.186, "HSE06": 0.187}, {"member": "cell 8, site 147, H 171 (In3)", "r²SCAN": 0.275, "LAK": 0.275, "HSE06": 0.276}], "agreement": {"margin": 0.002, "all methods": {"on_each_member's_sign": {"agree": 8, "disagree": 0}, "on_each_pair's_order": {"agree": 28, "disagree": 0}}, "LAK against r²SCAN": {"on_each_member's_sign": {"agree": 8, "disagree": 0}, "on_each_pair's_order": {"agree": 28, "disagree": 0}, "mean_difference": -0.000875, "mean_absolute_difference_as_percent_of_the_mean_size": 0.5, "mean_absolute_difference_in_changes_between_members_as_percent_of_their_mean_size": 2.9}, "HSE06 against r²SCAN": {"on_each_member's_sign": {"agree": 8, "disagree": 0}, "on_each_pair's_order": {"agree": 28, "disagree": 0}, "mean_difference": 0.001, "mean_absolute_difference_as_percent_of_the_mean_size": 0.4, "mean_absolute_difference_in_changes_between_members_as_percent_of_their_mean_size": 1.7}}}, {"quantity": "the size of ¹¹⁵In's C_Q at the nearest metal to an H on metal at charge 0, in MHz", "methods_and_checks": ["Plane-wave PAW DFT in VASP 6.6.1, with the potentials In_d, Ga_d_GW, Zn, O and H, at 450 eV, in a periodic amorphous cell of about 72 metal atoms, made self-consistent at the one k-point (¼, ¼, ¼). Each run begins with a rough one in PBEsol, which in a charged cell gives a BRMIX warning, as it starts from neutral atoms. Every run is a single point at a structure that r²SCAN relaxed in our DFT code, in a cell that a learned potential had quenched. A defect's structure is a minimum from a search about one site. It needn't be the lowest there, nor its charge the stable one. The cell has one defect for about 100 O, and a uniform background cancels any charge. Its O are matched to the perfect film's by the least movement, which also names any vacant site, and a distance from the defect is from the nearest of that site and its H. r²SCAN and LAK are meta-GGAs, and HSE06 is a screened hybrid. A quadrupole coupling, as NMR sees it, is C_Q = eQV_zz/h, where V_zz is the largest principal value in size of the electric field gradient at the nucleus, with the atoms at rest and no spin. η is that tensor's asymmetry, from 0 to 1, and near 1 the sign of C_Q means little. Q is 2.85783 for ²H, −25.58 for ¹⁷O, 772 for ¹¹⁵In, 107 for ⁷¹Ga and 122 for ⁶⁷Zn, in mb (Pyykkö, Mol. Phys. 116, 1328, 2018), the last good to 8%. The cores are frozen, so their polarisation is left out. The atoms described are any H, any hydroxyl's O, the nearest metal to any H on metal and, where electrons are trapped, the nearby metal or pair of metals whose spheres gain most s electrons in r²SCAN. Beside an H, those must also match the metals that hold the electrons in our DFT code. If that leaves no O or no metal, the most changed one is added, which is that within 4 Å whose 1s level the defect moves most, up or down. In, Ga and Zn count as bonded to O within 2.65, 2.35 and 2.5 Å, and to H within 2.45, 2.2 and 2.25, and H to O within 1.3. Against PySCF's r²SCAN with all electrons in 11 small molecules, the gradients at In, Ga and Zn were on average 10 to 12% too small with the usual potentials, and 2 to 4% with semicore ones, which free the next s and p shells. With either they were about 4% too small at O, and 3% too large at H. In four cells of amorphous InGaZnO₄, semicore potentials raised In's by 10%, Ga's by 9% and Zn's by 4%. No value here is corrected for that. In five defects' cells with the usual potentials, a cutoff of 600 eV or four k-points moved an element's in r²SCAN by under 1% on average. No larger cell was tried, and no second code has repeated a film. Against seven measured couplings of Zn, Ga and O in crystalline oxides and hydroxides, r²SCAN's median miss was 20%, which misses our bar of 15%, LAK's 20% and HSE06's 18%. r²SCAN's were 20 to 26% too small at three Ga, 43% at the one Zn, and up to 17% too large at three O. With semicore potentials, which we tried afterwards, its median miss was 18%. We found none at In or H, or in a film."], "members": [{"member": "cell 1, site 106, In 23 (4 O and 1 H)", "note": "Its form leaves a lasting rearrangement of the film.", "r²SCAN": 316.0, "LAK": 316.0, "HSE06": 334.0}, {"member": "cell 1, site 106, In 29 (4 O and 1 H)", "note": "Its form leaves a lasting rearrangement of the film.", "r²SCAN": 114.0, "LAK": 114.0, "HSE06": 121.0}, {"member": "cell 2, site 107, In 29 (4 O and 1 H)", "r²SCAN": 334.0, "LAK": 332.0, "HSE06": 351.0}, {"member": "cell 2, site 107, In 31 (5 O and 1 H)", "r²SCAN": 237.0, "LAK": 234.0, "HSE06": 249.0}, {"member": "cell 5, site 77, In 26 (5 O and 1 H)", "r²SCAN": 192.0, "LAK": 192.0, "HSE06": 203.0}, {"member": "cell 6, site 131, In 25 (4 O and 1 H)", "r²SCAN": 249.0, "LAK": 246.0, "HSE06": 257.0}, {"member": "cell 6, site 131, In 31 (4 O and 1 H)", "r²SCAN": 379.0, "LAK": 374.0, "HSE06": 398.0}, {"member": "cell 8, site 147, In 32 (5 O and 1 H)", "r²SCAN": 212.0, "LAK": 211.0, "HSE06": 220.0}], "agreement": {"margin": 2.0, "all methods": {"on_each_member's_sign": {"agree": 8, "disagree": 0}, "on_each_pair's_order": {"agree": 28, "disagree": 0}}, "LAK against r²SCAN": {"on_each_member's_sign": {"agree": 8, "disagree": 0}, "on_each_pair's_order": {"agree": 28, "disagree": 0}, "mean_difference": -1.75, "mean_absolute_difference_as_percent_of_the_mean_size": 0.7, "mean_absolute_difference_in_changes_between_members_as_percent_of_their_mean_size": 2.1}, "HSE06 against r²SCAN": {"on_each_member's_sign": {"agree": 8, "disagree": 0}, "on_each_pair's_order": {"agree": 28, "disagree": 0}, "mean_difference": 12.5, "mean_absolute_difference_as_percent_of_the_mean_size": 4.9, "mean_absolute_difference_in_changes_between_members_as_percent_of_their_mean_size": 5.6}}}, {"quantity": "the size of ¹¹⁵In's C_Q at the nearest metal to an H on metal at charge +2, in MHz", "methods_and_checks": ["Plane-wave PAW DFT in VASP 6.6.1, with the potentials In_d, Ga_d_GW, Zn, O and H, at 450 eV, in a periodic amorphous cell of about 72 metal atoms, made self-consistent at the one k-point (¼, ¼, ¼). Each run begins with a rough one in PBEsol, which in a charged cell gives a BRMIX warning, as it starts from neutral atoms. Every run is a single point at a structure that r²SCAN relaxed in our DFT code, in a cell that a learned potential had quenched. A defect's structure is a minimum from a search about one site. It needn't be the lowest there, nor its charge the stable one. The cell has one defect for about 100 O, and a uniform background cancels any charge. Its O are matched to the perfect film's by the least movement, which also names any vacant site, and a distance from the defect is from the nearest of that site and its H. r²SCAN and LAK are meta-GGAs, and HSE06 is a screened hybrid. A quadrupole coupling, as NMR sees it, is C_Q = eQV_zz/h, where V_zz is the largest principal value in size of the electric field gradient at the nucleus, with the atoms at rest and no spin. η is that tensor's asymmetry, from 0 to 1, and near 1 the sign of C_Q means little. Q is 2.85783 for ²H, −25.58 for ¹⁷O, 772 for ¹¹⁵In, 107 for ⁷¹Ga and 122 for ⁶⁷Zn, in mb (Pyykkö, Mol. Phys. 116, 1328, 2018), the last good to 8%. The cores are frozen, so their polarisation is left out. The atoms described are any H, any hydroxyl's O, the nearest metal to any H on metal and, where electrons are trapped, the nearby metal or pair of metals whose spheres gain most s electrons in r²SCAN. Beside an H, those must also match the metals that hold the electrons in our DFT code. If that leaves no O or no metal, the most changed one is added, which is that within 4 Å whose 1s level the defect moves most, up or down. In, Ga and Zn count as bonded to O within 2.65, 2.35 and 2.5 Å, and to H within 2.45, 2.2 and 2.25, and H to O within 1.3. Against PySCF's r²SCAN with all electrons in 11 small molecules, the gradients at In, Ga and Zn were on average 10 to 12% too small with the usual potentials, and 2 to 4% with semicore ones, which free the next s and p shells. With either they were about 4% too small at O, and 3% too large at H. In four cells of amorphous InGaZnO₄, semicore potentials raised In's by 10%, Ga's by 9% and Zn's by 4%. No value here is corrected for that. In five defects' cells with the usual potentials, a cutoff of 600 eV or four k-points moved an element's in r²SCAN by under 1% on average. No larger cell was tried, and no second code has repeated a film. Against seven measured couplings of Zn, Ga and O in crystalline oxides and hydroxides, r²SCAN's median miss was 20%, which misses our bar of 15%, LAK's 20% and HSE06's 18%. r²SCAN's were 20 to 26% too small at three Ga, 43% at the one Zn, and up to 17% too large at three O. With semicore potentials, which we tried afterwards, its median miss was 18%. We found none at In or H, or in a film."], "members": [{"member": "cell 1, site 106, In 29 (4 O and 1 H)", "r²SCAN": 143.0, "LAK": 142.0, "HSE06": 152.0}, {"member": "cell 6, site 131, In 25 (4 O and 1 H)", "r²SCAN": 366.0, "LAK": 363.0, "HSE06": 382.0}], "agreement": {"margin": 2.0, "all methods": {"on_each_member's_sign": {"agree": 2, "disagree": 0}, "on_each_pair's_order": {"agree": 1, "disagree": 0}}, "LAK against r²SCAN": {"on_each_member's_sign": {"agree": 2, "disagree": 0}, "on_each_pair's_order": {"agree": 1, "disagree": 0}, "mean_difference": -2.0, "mean_absolute_difference_as_percent_of_the_mean_size": 0.8, "mean_absolute_difference_in_changes_between_members_as_percent_of_their_mean_size": 0.9}, "HSE06 against r²SCAN": {"on_each_member's_sign": {"agree": 2, "disagree": 0}, "on_each_pair's_order": {"agree": 1, "disagree": 0}, "mean_difference": 12.5, "mean_absolute_difference_as_percent_of_the_mean_size": 4.9, "mean_absolute_difference_in_changes_between_members_as_percent_of_their_mean_size": 3.1}}}, {"quantity": "the size of ¹⁷O's C_Q at a hydroxyl's O at charge +2, in MHz", "methods_and_checks": ["Plane-wave PAW DFT in VASP 6.6.1, with the potentials In_d, Ga_d_GW, Zn, O and H, at 450 eV, in a periodic amorphous cell of about 72 metal atoms, made self-consistent at the one k-point (¼, ¼, ¼). Each run begins with a rough one in PBEsol, which in a charged cell gives a BRMIX warning, as it starts from neutral atoms. Every run is a single point at a structure that r²SCAN relaxed in our DFT code, in a cell that a learned potential had quenched. A defect's structure is a minimum from a search about one site. It needn't be the lowest there, nor its charge the stable one. The cell has one defect for about 100 O, and a uniform background cancels any charge. Its O are matched to the perfect film's by the least movement, which also names any vacant site, and a distance from the defect is from the nearest of that site and its H. r²SCAN and LAK are meta-GGAs, and HSE06 is a screened hybrid. A quadrupole coupling, as NMR sees it, is C_Q = eQV_zz/h, where V_zz is the largest principal value in size of the electric field gradient at the nucleus, with the atoms at rest and no spin. η is that tensor's asymmetry, from 0 to 1, and near 1 the sign of C_Q means little. Q is 2.85783 for ²H, −25.58 for ¹⁷O, 772 for ¹¹⁵In, 107 for ⁷¹Ga and 122 for ⁶⁷Zn, in mb (Pyykkö, Mol. Phys. 116, 1328, 2018), the last good to 8%. The cores are frozen, so their polarisation is left out. The atoms described are any H, any hydroxyl's O, the nearest metal to any H on metal and, where electrons are trapped, the nearby metal or pair of metals whose spheres gain most s electrons in r²SCAN. Beside an H, those must also match the metals that hold the electrons in our DFT code. If that leaves no O or no metal, the most changed one is added, which is that within 4 Å whose 1s level the defect moves most, up or down. In, Ga and Zn count as bonded to O within 2.65, 2.35 and 2.5 Å, and to H within 2.45, 2.2 and 2.25, and H to O within 1.3. Against PySCF's r²SCAN with all electrons in 11 small molecules, the gradients at In, Ga and Zn were on average 10 to 12% too small with the usual potentials, and 2 to 4% with semicore ones, which free the next s and p shells. With either they were about 4% too small at O, and 3% too large at H. In four cells of amorphous InGaZnO₄, semicore potentials raised In's by 10%, Ga's by 9% and Zn's by 4%. No value here is corrected for that. In five defects' cells with the usual potentials, a cutoff of 600 eV or four k-points moved an element's in r²SCAN by under 1% on average. No larger cell was tried, and no second code has repeated a film. Against seven measured couplings of Zn, Ga and O in crystalline oxides and hydroxides, r²SCAN's median miss was 20%, which misses our bar of 15%, LAK's 20% and HSE06's 18%. r²SCAN's were 20 to 26% too small at three Ga, 43% at the one Zn, and up to 17% too large at three O. With semicore potentials, which we tried afterwards, its median miss was 18%. We found none at In or H, or in a film."], "members": [{"member": "cell 1, site 106, O 167 (Ga2Zn)", "r²SCAN": 6.04, "LAK": 6.35, "HSE06": 6.03}, {"member": "cell 2, site 107, O 98 (In2Zn)", "r²SCAN": 6.68, "LAK": 7.03, "HSE06": 6.65}, {"member": "cell 3, site 146, O 112 (In3)", "note": "Its form leaves a lasting rearrangement of the film.", "r²SCAN": 4.65, "LAK": 4.94, "HSE06": 4.64}, {"member": "cell 4, site 132, O 116 (InGa)", "r²SCAN": 6.21, "LAK": 6.15, "HSE06": 6.32}, {"member": "cell 5, site 77, O 84 (InZn)", "r²SCAN": 5.67, "LAK": 5.89, "HSE06": 5.73}, {"member": "cell 6, site 131, O 141 (In3)", "r²SCAN": 4.84, "LAK": 5.23, "HSE06": 4.78}, {"member": "cell 7, site 160, O 168 (Ga2)", "r²SCAN": 6.5, "LAK": 6.27, "HSE06": 6.67}, {"member": "cell 8, site 147, O 168 (In3)", "r²SCAN": 6.48, "LAK": 6.82, "HSE06": 6.41}], "agreement": {"margin": 0.02, "all methods": {"on_each_member's_sign": {"agree": 8, "disagree": 0}, "on_each_pair's_order": {"agree": 24, "disagree": 3, "too_close_to_tell": 1}}, "LAK against r²SCAN": {"on_each_member's_sign": {"agree": 8, "disagree": 0}, "on_each_pair's_order": {"agree": 25, "disagree": 2, "too_close_to_tell": 1}, "mean_difference": 0.201, "mean_absolute_difference_as_percent_of_the_mean_size": 4.7, "mean_absolute_difference_in_changes_between_members_as_percent_of_their_mean_size": 27.0}, "HSE06 against r²SCAN": {"on_each_member's_sign": {"agree": 8, "disagree": 0}, "on_each_pair's_order": {"agree": 26, "disagree": 0, "too_close_to_tell": 2}, "mean_difference": 0.02, "mean_absolute_difference_as_percent_of_the_mean_size": 1.1, "mean_absolute_difference_in_changes_between_members_as_percent_of_their_mean_size": 11.2}}}, {"quantity": "the size of ¹⁷O's C_Q at the most changed O within 4 Å at charge 0, in MHz", "methods_and_checks": ["Plane-wave PAW DFT in VASP 6.6.1, with the potentials In_d, Ga_d_GW, Zn, O and H, at 450 eV, in a periodic amorphous cell of about 72 metal atoms, made self-consistent at the one k-point (¼, ¼, ¼). Each run begins with a rough one in PBEsol, which in a charged cell gives a BRMIX warning, as it starts from neutral atoms. Every run is a single point at a structure that r²SCAN relaxed in our DFT code, in a cell that a learned potential had quenched. A defect's structure is a minimum from a search about one site. It needn't be the lowest there, nor its charge the stable one. The cell has one defect for about 100 O, and a uniform background cancels any charge. Its O are matched to the perfect film's by the least movement, which also names any vacant site, and a distance from the defect is from the nearest of that site and its H. r²SCAN and LAK are meta-GGAs, and HSE06 is a screened hybrid. A quadrupole coupling, as NMR sees it, is C_Q = eQV_zz/h, where V_zz is the largest principal value in size of the electric field gradient at the nucleus, with the atoms at rest and no spin. η is that tensor's asymmetry, from 0 to 1, and near 1 the sign of C_Q means little. Q is 2.85783 for ²H, −25.58 for ¹⁷O, 772 for ¹¹⁵In, 107 for ⁷¹Ga and 122 for ⁶⁷Zn, in mb (Pyykkö, Mol. Phys. 116, 1328, 2018), the last good to 8%. The cores are frozen, so their polarisation is left out. The atoms described are any H, any hydroxyl's O, the nearest metal to any H on metal and, where electrons are trapped, the nearby metal or pair of metals whose spheres gain most s electrons in r²SCAN. Beside an H, those must also match the metals that hold the electrons in our DFT code. If that leaves no O or no metal, the most changed one is added, which is that within 4 Å whose 1s level the defect moves most, up or down. In, Ga and Zn count as bonded to O within 2.65, 2.35 and 2.5 Å, and to H within 2.45, 2.2 and 2.25, and H to O within 1.3. Against PySCF's r²SCAN with all electrons in 11 small molecules, the gradients at In, Ga and Zn were on average 10 to 12% too small with the usual potentials, and 2 to 4% with semicore ones, which free the next s and p shells. With either they were about 4% too small at O, and 3% too large at H. In four cells of amorphous InGaZnO₄, semicore potentials raised In's by 10%, Ga's by 9% and Zn's by 4%. No value here is corrected for that. In five defects' cells with the usual potentials, a cutoff of 600 eV or four k-points moved an element's in r²SCAN by under 1% on average. No larger cell was tried, and no second code has repeated a film. Against seven measured couplings of Zn, Ga and O in crystalline oxides and hydroxides, r²SCAN's median miss was 20%, which misses our bar of 15%, LAK's 20% and HSE06's 18%. r²SCAN's were 20 to 26% too small at three Ga, 43% at the one Zn, and up to 17% too large at three O. With semicore potentials, which we tried afterwards, its median miss was 18%. We found none at In or H, or in a film."], "members": [{"member": "cell 1, site 106, O 86 (In3Ga)", "note": "Its form leaves a lasting rearrangement of the film.", "r²SCAN": 2.59, "LAK": 2.46, "HSE06": 2.73}, {"member": "cell 2, site 107, O 100 (In3Zn)", "r²SCAN": 1.51, "LAK": 1.43, "HSE06": 1.58}, {"member": "cell 3, site 146, O 141 (In3)", "r²SCAN": 2.74, "LAK": 2.67, "HSE06": 2.83}, {"member": "cell 4, site 132, O 120 (In2Zn2)", "r²SCAN": 3.51, "LAK": 3.36, "HSE06": 3.59}, {"member": "cell 5, site 77, O 157 (In3Zn)", "r²SCAN": 2.44, "LAK": 2.36, "HSE06": 2.51}, {"member": "cell 6, site 131, O 142 (In4)", "r²SCAN": 1.72, "LAK": 1.51, "HSE06": 1.89}, {"member": "cell 7, site 160, O 139 (Ga2Zn2)", "note": "Its form leaves a lasting rearrangement of the film.", "r²SCAN": 2.29, "LAK": 2.19, "HSE06": 2.39}, {"member": "cell 8, site 147, O 91 (InGa2)", "r²SCAN": 4.5, "LAK": 4.2, "HSE06": 4.7}], "agreement": {"margin": 0.02, "all methods": {"on_each_member's_sign": {"agree": 8, "disagree": 0}, "on_each_pair's_order": {"agree": 28, "disagree": 0}}, "LAK against r²SCAN": {"on_each_member's_sign": {"agree": 8, "disagree": 0}, "on_each_pair's_order": {"agree": 28, "disagree": 0}, "mean_difference": -0.14, "mean_absolute_difference_as_percent_of_the_mean_size": 5.3, "mean_absolute_difference_in_changes_between_members_as_percent_of_their_mean_size": 8.0}, "HSE06 against r²SCAN": {"on_each_member's_sign": {"agree": 8, "disagree": 0}, "on_each_pair's_order": {"agree": 28, "disagree": 0}, "mean_difference": 0.115, "mean_absolute_difference_as_percent_of_the_mean_size": 4.3, "mean_absolute_difference_in_changes_between_members_as_percent_of_their_mean_size": 5.1}}}, {"quantity": "the size of ⁶⁷Zn's C_Q at the nearest metal to an H on metal at charge +2, in MHz", "methods_and_checks": ["Plane-wave PAW DFT in VASP 6.6.1, with the potentials In_d, Ga_d_GW, Zn, O and H, at 450 eV, in a periodic amorphous cell of about 72 metal atoms, made self-consistent at the one k-point (¼, ¼, ¼). Each run begins with a rough one in PBEsol, which in a charged cell gives a BRMIX warning, as it starts from neutral atoms. Every run is a single point at a structure that r²SCAN relaxed in our DFT code, in a cell that a learned potential had quenched. A defect's structure is a minimum from a search about one site. It needn't be the lowest there, nor its charge the stable one. The cell has one defect for about 100 O, and a uniform background cancels any charge. Its O are matched to the perfect film's by the least movement, which also names any vacant site, and a distance from the defect is from the nearest of that site and its H. r²SCAN and LAK are meta-GGAs, and HSE06 is a screened hybrid. A quadrupole coupling, as NMR sees it, is C_Q = eQV_zz/h, where V_zz is the largest principal value in size of the electric field gradient at the nucleus, with the atoms at rest and no spin. η is that tensor's asymmetry, from 0 to 1, and near 1 the sign of C_Q means little. Q is 2.85783 for ²H, −25.58 for ¹⁷O, 772 for ¹¹⁵In, 107 for ⁷¹Ga and 122 for ⁶⁷Zn, in mb (Pyykkö, Mol. Phys. 116, 1328, 2018), the last good to 8%. The cores are frozen, so their polarisation is left out. The atoms described are any H, any hydroxyl's O, the nearest metal to any H on metal and, where electrons are trapped, the nearby metal or pair of metals whose spheres gain most s electrons in r²SCAN. Beside an H, those must also match the metals that hold the electrons in our DFT code. If that leaves no O or no metal, the most changed one is added, which is that within 4 Å whose 1s level the defect moves most, up or down. In, Ga and Zn count as bonded to O within 2.65, 2.35 and 2.5 Å, and to H within 2.45, 2.2 and 2.25, and H to O within 1.3. Against PySCF's r²SCAN with all electrons in 11 small molecules, the gradients at In, Ga and Zn were on average 10 to 12% too small with the usual potentials, and 2 to 4% with semicore ones, which free the next s and p shells. With either they were about 4% too small at O, and 3% too large at H. In four cells of amorphous InGaZnO₄, semicore potentials raised In's by 10%, Ga's by 9% and Zn's by 4%. No value here is corrected for that. In five defects' cells with the usual potentials, a cutoff of 600 eV or four k-points moved an element's in r²SCAN by under 1% on average. No larger cell was tried, and no second code has repeated a film. Against seven measured couplings of Zn, Ga and O in crystalline oxides and hydroxides, r²SCAN's median miss was 20%, which misses our bar of 15%, LAK's 20% and HSE06's 18%. r²SCAN's were 20 to 26% too small at three Ga, 43% at the one Zn, and up to 17% too large at three O. With semicore potentials, which we tried afterwards, its median miss was 18%. We found none at In or H, or in a film."], "members": [{"member": "cell 2, site 107, Zn 57 (3 O and 1 H)", "r²SCAN": 27.6, "LAK": 27.7, "HSE06": 28.7}, {"member": "cell 4, site 132, Zn 57 (3 O and 1 H)", "r²SCAN": 26.6, "LAK": 26.8, "HSE06": 27.6}, {"member": "cell 5, site 77, Zn 68 (4 O and 1 H)", "r²SCAN": 24.7, "LAK": 24.9, "HSE06": 24.9}], "agreement": {"margin": 0.2, "all methods": {"on_each_member's_sign": {"agree": 3, "disagree": 0}, "on_each_pair's_order": {"agree": 3, "disagree": 0}}, "LAK against r²SCAN": {"on_each_member's_sign": {"agree": 3, "disagree": 0}, "on_each_pair's_order": {"agree": 3, "disagree": 0}, "mean_difference": 0.167, "mean_absolute_difference_as_percent_of_the_mean_size": 0.6, "mean_absolute_difference_in_changes_between_members_as_percent_of_their_mean_size": 3.4}, "HSE06 against r²SCAN": {"on_each_member's_sign": {"agree": 3, "disagree": 0}, "on_each_pair's_order": {"agree": 3, "disagree": 0}, "mean_difference": 0.767, "mean_absolute_difference_as_percent_of_the_mean_size": 2.9, "mean_absolute_difference_in_changes_between_members_as_percent_of_their_mean_size": 31.0}}}, {"quantity": "the size of ⁷¹Ga's C_Q at the nearest metal to an H on metal at charge 0, in MHz", "methods_and_checks": ["Plane-wave PAW DFT in VASP 6.6.1, with the potentials In_d, Ga_d_GW, Zn, O and H, at 450 eV, in a periodic amorphous cell of about 72 metal atoms, made self-consistent at the one k-point (¼, ¼, ¼). Each run begins with a rough one in PBEsol, which in a charged cell gives a BRMIX warning, as it starts from neutral atoms. Every run is a single point at a structure that r²SCAN relaxed in our DFT code, in a cell that a learned potential had quenched. A defect's structure is a minimum from a search about one site. It needn't be the lowest there, nor its charge the stable one. The cell has one defect for about 100 O, and a uniform background cancels any charge. Its O are matched to the perfect film's by the least movement, which also names any vacant site, and a distance from the defect is from the nearest of that site and its H. r²SCAN and LAK are meta-GGAs, and HSE06 is a screened hybrid. A quadrupole coupling, as NMR sees it, is C_Q = eQV_zz/h, where V_zz is the largest principal value in size of the electric field gradient at the nucleus, with the atoms at rest and no spin. η is that tensor's asymmetry, from 0 to 1, and near 1 the sign of C_Q means little. Q is 2.85783 for ²H, −25.58 for ¹⁷O, 772 for ¹¹⁵In, 107 for ⁷¹Ga and 122 for ⁶⁷Zn, in mb (Pyykkö, Mol. Phys. 116, 1328, 2018), the last good to 8%. The cores are frozen, so their polarisation is left out. The atoms described are any H, any hydroxyl's O, the nearest metal to any H on metal and, where electrons are trapped, the nearby metal or pair of metals whose spheres gain most s electrons in r²SCAN. Beside an H, those must also match the metals that hold the electrons in our DFT code. If that leaves no O or no metal, the most changed one is added, which is that within 4 Å whose 1s level the defect moves most, up or down. In, Ga and Zn count as bonded to O within 2.65, 2.35 and 2.5 Å, and to H within 2.45, 2.2 and 2.25, and H to O within 1.3. Against PySCF's r²SCAN with all electrons in 11 small molecules, the gradients at In, Ga and Zn were on average 10 to 12% too small with the usual potentials, and 2 to 4% with semicore ones, which free the next s and p shells. With either they were about 4% too small at O, and 3% too large at H. In four cells of amorphous InGaZnO₄, semicore potentials raised In's by 10%, Ga's by 9% and Zn's by 4%. No value here is corrected for that. In five defects' cells with the usual potentials, a cutoff of 600 eV or four k-points moved an element's in r²SCAN by under 1% on average. No larger cell was tried, and no second code has repeated a film. Against seven measured couplings of Zn, Ga and O in crystalline oxides and hydroxides, r²SCAN's median miss was 20%, which misses our bar of 15%, LAK's 20% and HSE06's 18%. r²SCAN's were 20 to 26% too small at three Ga, 43% at the one Zn, and up to 17% too large at three O. With semicore potentials, which we tried afterwards, its median miss was 18%. We found none at In or H, or in a film."], "members": [{"member": "cell 3, site 146, Ga 46 (3 O and 1 H)", "r²SCAN": 20.7, "LAK": 21.0, "HSE06": 21.3}, {"member": "cell 4, site 132, Ga 38 (3 O and 1 H)", "r²SCAN": 21.1, "LAK": 21.2, "HSE06": 21.7}, {"member": "cell 7, site 160, Ga 37 (3 O and 1 H)", "note": "Its form leaves a lasting rearrangement of the film.", "r²SCAN": 32.1, "LAK": 31.9, "HSE06": 32.8}, {"member": "cell 7, site 160, Ga 42 (4 O and 1 H)", "note": "Its form leaves a lasting rearrangement of the film.", "r²SCAN": 22.1, "LAK": 22.2, "HSE06": 22.6}], "agreement": {"margin": 0.2, "all methods": {"on_each_member's_sign": {"agree": 4, "disagree": 0}, "on_each_pair's_order": {"agree": 5, "disagree": 0, "too_close_to_tell": 1}}, "LAK against r²SCAN": {"on_each_member's_sign": {"agree": 4, "disagree": 0}, "on_each_pair's_order": {"agree": 5, "disagree": 0, "too_close_to_tell": 1}, "mean_difference": 0.075, "mean_absolute_difference_as_percent_of_the_mean_size": 0.7, "mean_absolute_difference_in_changes_between_members_as_percent_of_their_mean_size": 4.3}, "HSE06 against r²SCAN": {"on_each_member's_sign": {"agree": 4, "disagree": 0}, "on_each_pair's_order": {"agree": 6, "disagree": 0}, "mean_difference": 0.6, "mean_absolute_difference_as_percent_of_the_mean_size": 2.5, "mean_absolute_difference_in_changes_between_members_as_percent_of_their_mean_size": 1.7}}}, {"quantity": "the size of ⁷¹Ga's C_Q at the nearest metal to an H on metal at charge +2, in MHz", "methods_and_checks": ["Plane-wave PAW DFT in VASP 6.6.1, with the potentials In_d, Ga_d_GW, Zn, O and H, at 450 eV, in a periodic amorphous cell of about 72 metal atoms, made self-consistent at the one k-point (¼, ¼, ¼). Each run begins with a rough one in PBEsol, which in a charged cell gives a BRMIX warning, as it starts from neutral atoms. Every run is a single point at a structure that r²SCAN relaxed in our DFT code, in a cell that a learned potential had quenched. A defect's structure is a minimum from a search about one site. It needn't be the lowest there, nor its charge the stable one. The cell has one defect for about 100 O, and a uniform background cancels any charge. Its O are matched to the perfect film's by the least movement, which also names any vacant site, and a distance from the defect is from the nearest of that site and its H. r²SCAN and LAK are meta-GGAs, and HSE06 is a screened hybrid. A quadrupole coupling, as NMR sees it, is C_Q = eQV_zz/h, where V_zz is the largest principal value in size of the electric field gradient at the nucleus, with the atoms at rest and no spin. η is that tensor's asymmetry, from 0 to 1, and near 1 the sign of C_Q means little. Q is 2.85783 for ²H, −25.58 for ¹⁷O, 772 for ¹¹⁵In, 107 for ⁷¹Ga and 122 for ⁶⁷Zn, in mb (Pyykkö, Mol. Phys. 116, 1328, 2018), the last good to 8%. The cores are frozen, so their polarisation is left out. The atoms described are any H, any hydroxyl's O, the nearest metal to any H on metal and, where electrons are trapped, the nearby metal or pair of metals whose spheres gain most s electrons in r²SCAN. Beside an H, those must also match the metals that hold the electrons in our DFT code. If that leaves no O or no metal, the most changed one is added, which is that within 4 Å whose 1s level the defect moves most, up or down. In, Ga and Zn count as bonded to O within 2.65, 2.35 and 2.5 Å, and to H within 2.45, 2.2 and 2.25, and H to O within 1.3. Against PySCF's r²SCAN with all electrons in 11 small molecules, the gradients at In, Ga and Zn were on average 10 to 12% too small with the usual potentials, and 2 to 4% with semicore ones, which free the next s and p shells. With either they were about 4% too small at O, and 3% too large at H. In four cells of amorphous InGaZnO₄, semicore potentials raised In's by 10%, Ga's by 9% and Zn's by 4%. No value here is corrected for that. In five defects' cells with the usual potentials, a cutoff of 600 eV or four k-points moved an element's in r²SCAN by under 1% on average. No larger cell was tried, and no second code has repeated a film. Against seven measured couplings of Zn, Ga and O in crystalline oxides and hydroxides, r²SCAN's median miss was 20%, which misses our bar of 15%, LAK's 20% and HSE06's 18%. r²SCAN's were 20 to 26% too small at three Ga, 43% at the one Zn, and up to 17% too large at three O. With semicore potentials, which we tried afterwards, its median miss was 18%. We found none at In or H, or in a film."], "members": [{"member": "cell 3, site 146, Ga 46 (3 O and 1 H)", "note": "Its form leaves a lasting rearrangement of the film.", "r²SCAN": 18.9, "LAK": 19.0, "HSE06": 19.4}, {"member": "cell 7, site 160, Ga 42 (3 O and 1 H)", "r²SCAN": 19.1, "LAK": 19.1, "HSE06": 19.9}, {"member": "cell 8, site 147, Ga 45 (4 O and 1 H)", "r²SCAN": 28.1, "LAK": 28.2, "HSE06": 29.1}], "agreement": {"margin": 0.2, "all methods": {"on_each_member's_sign": {"agree": 3, "disagree": 0}, "on_each_pair's_order": {"agree": 2, "disagree": 0, "too_close_to_tell": 1}}, "LAK against r²SCAN": {"on_each_member's_sign": {"agree": 3, "disagree": 0}, "on_each_pair's_order": {"agree": 2, "disagree": 0, "too_close_to_tell": 1}, "mean_difference": 0.0667, "mean_absolute_difference_as_percent_of_the_mean_size": 0.3, "mean_absolute_difference_in_changes_between_members_as_percent_of_their_mean_size": 1.1}, "HSE06 against r²SCAN": {"on_each_member's_sign": {"agree": 3, "disagree": 0}, "on_each_pair's_order": {"agree": 2, "disagree": 0, "too_close_to_tell": 1}, "mean_difference": 0.767, "mean_absolute_difference_as_percent_of_the_mean_size": 3.5, "mean_absolute_difference_in_changes_between_members_as_percent_of_their_mean_size": 5.4}}}, {"quantity": "the size of ⁶⁷Zn's C_Q at the nearest metal to an H on metal at charge 0, in MHz", "methods_and_checks": ["Plane-wave PAW DFT in VASP 6.6.1, with the potentials In_d, Ga_d_GW, Zn, O and H, at 450 eV, in a periodic amorphous cell of about 72 metal atoms, made self-consistent at the one k-point (¼, ¼, ¼). Each run begins with a rough one in PBEsol, which in a charged cell gives a BRMIX warning, as it starts from neutral atoms. Every run is a single point at a structure that r²SCAN relaxed in our DFT code, in a cell that a learned potential had quenched. A defect's structure is a minimum from a search about one site. It needn't be the lowest there, nor its charge the stable one. The cell has one defect for about 100 O, and a uniform background cancels any charge. Its O are matched to the perfect film's by the least movement, which also names any vacant site, and a distance from the defect is from the nearest of that site and its H. r²SCAN and LAK are meta-GGAs, and HSE06 is a screened hybrid. A quadrupole coupling, as NMR sees it, is C_Q = eQV_zz/h, where V_zz is the largest principal value in size of the electric field gradient at the nucleus, with the atoms at rest and no spin. η is that tensor's asymmetry, from 0 to 1, and near 1 the sign of C_Q means little. Q is 2.85783 for ²H, −25.58 for ¹⁷O, 772 for ¹¹⁵In, 107 for ⁷¹Ga and 122 for ⁶⁷Zn, in mb (Pyykkö, Mol. Phys. 116, 1328, 2018), the last good to 8%. The cores are frozen, so their polarisation is left out. The atoms described are any H, any hydroxyl's O, the nearest metal to any H on metal and, where electrons are trapped, the nearby metal or pair of metals whose spheres gain most s electrons in r²SCAN. Beside an H, those must also match the metals that hold the electrons in our DFT code. If that leaves no O or no metal, the most changed one is added, which is that within 4 Å whose 1s level the defect moves most, up or down. In, Ga and Zn count as bonded to O within 2.65, 2.35 and 2.5 Å, and to H within 2.45, 2.2 and 2.25, and H to O within 1.3. Against PySCF's r²SCAN with all electrons in 11 small molecules, the gradients at In, Ga and Zn were on average 10 to 12% too small with the usual potentials, and 2 to 4% with semicore ones, which free the next s and p shells. With either they were about 4% too small at O, and 3% too large at H. In four cells of amorphous InGaZnO₄, semicore potentials raised In's by 10%, Ga's by 9% and Zn's by 4%. No value here is corrected for that. In five defects' cells with the usual potentials, a cutoff of 600 eV or four k-points moved an element's in r²SCAN by under 1% on average. No larger cell was tried, and no second code has repeated a film. Against seven measured couplings of Zn, Ga and O in crystalline oxides and hydroxides, r²SCAN's median miss was 20%, which misses our bar of 15%, LAK's 20% and HSE06's 18%. r²SCAN's were 20 to 26% too small at three Ga, 43% at the one Zn, and up to 17% too large at three O. With semicore potentials, which we tried afterwards, its median miss was 18%. We found none at In or H, or in a film."], "members": [{"member": "cell 3, site 146, Zn 64 (2 O and 2 H)", "r²SCAN": 20.3, "LAK": 20.7, "HSE06": 21.0}, {"member": "cell 4, site 132, Zn 57 (4 O and 1 H)", "r²SCAN": 18.1, "LAK": 18.3, "HSE06": 18.6}, {"member": "cell 5, site 77, Zn 68 (4 O and 1 H)", "r²SCAN": 31.7, "LAK": 32.0, "HSE06": 32.8}, {"member": "cell 8, site 147, Zn 65 (4 O and 1 H)", "r²SCAN": 20.3, "LAK": 20.5, "HSE06": 20.3}], "agreement": {"margin": 0.2, "all methods": {"on_each_member's_sign": {"agree": 4, "disagree": 0}, "on_each_pair's_order": {"agree": 5, "disagree": 0, "too_close_to_tell": 1}}, "LAK against r²SCAN": {"on_each_member's_sign": {"agree": 4, "disagree": 0}, "on_each_pair's_order": {"agree": 5, "disagree": 0, "too_close_to_tell": 1}, "mean_difference": 0.275, "mean_absolute_difference_as_percent_of_the_mean_size": 1.2, "mean_absolute_difference_in_changes_between_members_as_percent_of_their_mean_size": 1.7}, "HSE06 against r²SCAN": {"on_each_member's_sign": {"agree": 4, "disagree": 0}, "on_each_pair's_order": {"agree": 5, "disagree": 0, "too_close_to_tell": 1}, "mean_difference": 0.575, "mean_absolute_difference_as_percent_of_the_mean_size": 2.5, "mean_absolute_difference_in_changes_between_members_as_percent_of_their_mean_size": 8.6}}}]}